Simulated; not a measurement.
{"series": "Responses to fields and strains: Hf0.5Zr0.5O2 with 4 Ga on cation sites and 2 anion vacancies, in a cell of 32 formula units, as a (001) film", "what_changes": "the strain", "about": "These values are gathered from the members' own records, and the series may have further members that aren't given here. A pair of members is compared in the methods that have both. The methods disagree on it if two put it in opposite orders, each by more than any stated margin, and it's otherwise too close to tell if one is within that margin. Signs are counted likewise. A percentage is null where the mean size is within the margin. Agreement between methods doesn't show that they're right.", "quantities": [{"quantity": "the polar phase's static permittivity normal to the film", "methods_and_checks": ["DFT, for one domain at 0 K, from structures that the learned potential PET-MAD proposed. Each functional has its own relaxations. Against measurements, the static permittivity of stress-free cells in r²SCAN+rVV10 had errors of −31 to +145% (8 values) in HfO2 and its alloys and −11 to +27% (6 values) in ZrO2 and its alloys."], "members": [{"member": "-2%", "r²SCAN+rVV10": 27.2, "r²SCAN": 27.6, "PBEsol": 29.6, "LDA": 32.4}, {"member": "0%", "note": "In r²SCAN the polar cell lies 25% of the way from the pure phase to the tetragonal phase, so its piezoelectric constants can be far from an undistorted one's.", "r²SCAN+rVV10": 27.0, "r²SCAN": 27.5, "PBEsol": 28.8, "LDA": 30.2}, {"member": "2%", "note": "In every method the polar cell lies 25 to 28% of the way from the pure phase to the tetragonal phase, so its piezoelectric constants can be far from an undistorted one's.", "r²SCAN+rVV10": 28.6, "LDA": 28.1}], "agreement": {"margin": 0.3, "all methods": {"on_each_member's_sign": {"agree": 3, "disagree": 0}, "on_each_pair's_order": {"agree": 0, "disagree": 2, "too_close_to_tell": 1}}, "LDA against r²SCAN+rVV10": {"on_each_member's_sign": {"agree": 3, "disagree": 0}, "on_each_pair's_order": {"agree": 0, "disagree": 2, "too_close_to_tell": 1}, "mean_difference": 2.63, "mean_absolute_difference_as_percent_of_the_mean_size": 10.7, "mean_absolute_difference_in_changes_between_members_as_percent_of_their_mean_size": 356.2}, "r²SCAN against r²SCAN+rVV10": {"on_each_member's_sign": {"agree": 2, "disagree": 0}, "on_each_pair's_order": {"agree": 0, "disagree": 0, "too_close_to_tell": 1}, "mean_difference": 0.45, "mean_absolute_difference_as_percent_of_the_mean_size": 1.7, "mean_absolute_difference_in_changes_between_members_as_percent_of_their_mean_size": null}, "PBEsol against r²SCAN+rVV10": {"on_each_member's_sign": {"agree": 2, "disagree": 0}, "on_each_pair's_order": {"agree": 0, "disagree": 0, "too_close_to_tell": 1}, "mean_difference": 2.1, "mean_absolute_difference_as_percent_of_the_mean_size": 7.7, "mean_absolute_difference_in_changes_between_members_as_percent_of_their_mean_size": null}}}, {"quantity": "the polar phase's e33, in C/m²", "methods_and_checks": ["DFT, for one domain at 0 K, from structures that the learned potential PET-MAD proposed. Each functional has its own relaxations. Signs are for an axis along the polarisation, as counted from the fluorite structure. This quantity wasn't checked against measurements in HfO2 or ZrO2."], "members": [{"member": "-2%", "r²SCAN": -0.9, "PBEsol": -1.09, "LDA": -1.42}, {"member": "0%", "note": "In r²SCAN the polar cell lies 25% of the way from the pure phase to the tetragonal phase, so its piezoelectric constants can be far from an undistorted one's.", "r²SCAN": -1.24, "PBEsol": -1.29, "LDA": -1.49}, {"member": "2%", "note": "In every method the polar cell lies 25 to 28% of the way from the pure phase to the tetragonal phase, so its piezoelectric constants can be far from an undistorted one's.", "LDA": -1.73}]}, {"quantity": "the polar phase's d33 with its plane clamped, in pm/V", "methods_and_checks": ["DFT, for one domain at 0 K, from structures that the learned potential PET-MAD proposed. Each functional has its own relaxations. Signs are for an axis along the polarisation, as counted from the fluorite structure. This quantity wasn't checked against measurements in HfO2 or ZrO2."], "members": [{"member": "-2%", "r²SCAN": -2.27, "PBEsol": -3.01, "LDA": -4.05}, {"member": "0%", "note": "In r²SCAN the polar cell lies 25% of the way from the pure phase to the tetragonal phase, so its piezoelectric constants can be far from an undistorted one's.", "r²SCAN": -3.28, "PBEsol": -3.56, "LDA": -3.98}, {"member": "2%", "note": "In every method the polar cell lies 25 to 28% of the way from the pure phase to the tetragonal phase, so its piezoelectric constants can be far from an undistorted one's.", "LDA": -5.08}]}, {"quantity": "the tetragonal phase's static permittivity normal to the film, with its fourfold axis in the film's plane", "methods_and_checks": ["DFT, for one domain at 0 K, from structures that the learned potential PET-MAD proposed. Each functional has its own relaxations. Against measurements, the static permittivity of stress-free cells in r²SCAN+rVV10 had errors of −31 to +145% (8 values) in HfO2 and its alloys and −11 to +27% (6 values) in ZrO2 and its alloys."], "members": [{"member": "-2%", "note": "In every method the tetragonal cell has distorted with the cell's own period, and only 38 to 48% of the Hf and Zr that could have eight bonds keep them. That can halve its permittivity.", "r²SCAN+rVV10": 28.4, "r²SCAN": 30.0, "PBEsol": 31.5, "LDA": 29.0}, {"member": "0%", "note": "In every method the tetragonal cell has distorted with the cell's own period, and only 43 to 48% of the Hf and Zr that could have eight bonds keep them. That can halve its permittivity.", "r²SCAN+rVV10": 27.9, "r²SCAN": 28.3, "PBEsol": 29.5, "LDA": 30.5}, {"member": "2%", "note": "In every method the tetragonal cell has distorted with the cell's own period, and only 33 to 43% of the Hf and Zr that could have eight bonds keep them. That can halve its permittivity.", "r²SCAN+rVV10": 28.7, "r²SCAN": 28.5, "PBEsol": 29.5, "LDA": 28.5}], "agreement": {"margin": 0.3, "all methods": {"on_each_member's_sign": {"agree": 3, "disagree": 0}, "on_each_pair's_order": {"agree": 0, "disagree": 2, "too_close_to_tell": 1}}, "r²SCAN against r²SCAN+rVV10": {"on_each_member's_sign": {"agree": 3, "disagree": 0}, "on_each_pair's_order": {"agree": 1, "disagree": 0, "too_close_to_tell": 2}, "mean_difference": 0.6, "mean_absolute_difference_as_percent_of_the_mean_size": 2.6, "mean_absolute_difference_in_changes_between_members_as_percent_of_their_mean_size": 225.0}, "PBEsol against r²SCAN+rVV10": {"on_each_member's_sign": {"agree": 3, "disagree": 0}, "on_each_pair's_order": {"agree": 1, "disagree": 0, "too_close_to_tell": 2}, "mean_difference": 1.83, "mean_absolute_difference_as_percent_of_the_mean_size": 6.5, "mean_absolute_difference_in_changes_between_members_as_percent_of_their_mean_size": 287.5}, "LDA against r²SCAN+rVV10": {"on_each_member's_sign": {"agree": 3, "disagree": 0}, "on_each_pair's_order": {"agree": 0, "disagree": 2, "too_close_to_tell": 1}, "mean_difference": 1.0, "mean_absolute_difference_as_percent_of_the_mean_size": 4.0, "mean_absolute_difference_in_changes_between_members_as_percent_of_their_mean_size": 350.0}}}, {"quantity": "the monoclinic phase's static permittivity normal to the film, with its long axis (when stress-free) along the film's normal and its twofold axis in the film's plane", "methods_and_checks": ["DFT, for one domain at 0 K, from structures that the learned potential PET-MAD proposed. Each functional has its own relaxations. Against measurements, the static permittivity of stress-free cells in r²SCAN+rVV10 had errors of −31 to +145% (8 values) in HfO2 and its alloys and −11 to +27% (6 values) in ZrO2 and its alloys."], "members": [{"member": "-2%", "r²SCAN+rVV10": 15.5, "r²SCAN": 15.8, "PBEsol": 16.2, "LDA": 15.4}, {"member": "0%", "r²SCAN+rVV10": 15.8, "PBEsol": 16.5, "LDA": 15.6}], "agreement": {"margin": 0.2, "all methods": {"on_each_member's_sign": {"agree": 2, "disagree": 0}, "on_each_pair's_order": {"agree": 0, "disagree": 0, "too_close_to_tell": 1}}, "PBEsol against r²SCAN+rVV10": {"on_each_member's_sign": {"agree": 2, "disagree": 0}, "on_each_pair's_order": {"agree": 1, "disagree": 0}, "mean_difference": 0.7, "mean_absolute_difference_as_percent_of_the_mean_size": 4.5, "mean_absolute_difference_in_changes_between_members_as_percent_of_their_mean_size": 0.0}, "LDA against r²SCAN+rVV10": {"on_each_member's_sign": {"agree": 2, "disagree": 0}, "on_each_pair's_order": {"agree": 0, "disagree": 0, "too_close_to_tell": 1}, "mean_difference": -0.15, "mean_absolute_difference_as_percent_of_the_mean_size": 1.0, "mean_absolute_difference_in_changes_between_members_as_percent_of_their_mean_size": 33.3}}}]}